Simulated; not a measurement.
{"formula": "Zn0.756Pb0.244S", "space_group": "F-43m", "property": "random alloy", "of": {"alloy": "Zn1-xPbxS", "x": 0.244}, "method": {"name": "r²SCAN on a special quasirandom cell of 90 atoms, at 0 K and without the entropy of mixing; the gap is HSE06's without spin–orbit coupling, self-consistent on one k-point, plus what a dense mesh adds in the end members, and with degenerate band edges averaged", "program": "The DFT code, and icet 4.0 for the arrangement", "known_error": "In our tests on 14 alloys of tetrahedral semiconductors, the gap (with spin–orbit coupling, where that was calculated) was on average 0.2 eV narrower than the measured one (mostly at low temperature)."}, "notes": ["The distances are means over each shared site's 4 nearest atoms in the structure that is given, and leave out any bond that the cell has formed since.", "The formation energy is relative to fcc Pb, hcp Zn and orthorhombic S₈.", "Our list of phases has no other structure of this formula, so none was compared."], "caution": "Some of these results are doubtful; see the notes after them.", "values": {"band_gap_eV": 2.47, "band_gap_with_spin_orbit_eV": null, "gap_type": null, "bowing_at_this_x_eV": null, "end_members_gaps_in_this_structure_eV": {"ZnS": 3.38, "PbS": 1.29}, "mixing_energy_meV_per_atom": 52.2, "interaction_parameter_eV_per_shared_site": 0.565, "formation_energy_eV_per_atom": -0.791, "density_g_per_cm3": 4.95, "volume_Å3_per_atom": 22.16, "volume_above_vegards_law_percent": -3.3, "mean_lengths_of_the_given_structures_bonds_Å": {"Zn–S": 2.37, "Pb–S": 2.83}}, "structure": {"cell": {"a": 5.622}, "sites": [[{"Zn": 0.756, "Pb": 0.244}, "4a", 0, 0, 0], ["S", "4c", 0.25, 0.25, 0.25]], "relaxed_in": "r²SCAN", "starting_structure": "one between the relaxed ZnS and PbS, both begun in the structure of ZnS, which is a measured one from the Crystallography Open Database"}, "ground_state": {"method": "r²SCAN", "program": "dft", "energy_above_hull_meV_per_atom": 113}, "notes_on_the_results": {"notes": ["The cell didn't keep the structure that is given, since its atoms moved up to 1.6 Å from their sites and it was strained by 4%, so its values are those of a distorted form.", "The valence top has only 2% of its weight at Γ and the conduction bottom has only 21% of its weight at X, unlike an end member's, so the gap counts as neither direct nor indirect. It may be narrower in a larger cell.", "The gap with spin–orbit coupling has no value, since the valence top's levels lie 0.06 eV apart in this cell, and the coupling moves them differently. Taken as it stands, the coupling's change of −0.22 eV would give 2.25 eV.", "The bowing has no value, since a band edge is unlike the end members'. Taken as they stand, the gaps would give 8.92 eV.", "That figure is of the gap from Γ to X, which is 4.37 eV in ZnS and 3.33 in PbS.", "By a learned potential, PbS would distort in this structure and gain 124 meV per atom. Its energy and volume leave that out, while the alloy's cell was free to distort, so the mixing energy may be too low, and the departure from Vegard's law may be the distortion's.", "Among measured and predicted phases the hull is of ZnS (F-43m) and PbS (Fm-3m), and lies 61 meV per atom below the end members in this structure, from which the mixing energy is taken.", "The structure is the supercell's average, in ZnS's symmetry, and the atoms lie up to 1.56 Å from its sites. A learned potential took the relaxation's first steps, and DFT finished it."]}, "run_times": {"this_property": ["r²SCAN single point, 6 runs (2 atoms): from 5 s (6×6×6 k-mesh, spin-polarised) to 9 s (360 k-points) on 4 vCPUs, summing to 37 s.", "r²SCAN relaxation, 5 runs (2 atoms): from 4 s (6×6×6 k-mesh, 4 steps) to 7 s (9×9×9 k-mesh, 5 steps) on 4 vCPUs, summing to 26 s.", "r²SCAN relaxation (90 atoms, 2×2×2 k-mesh, 6 steps): 1.9 min on 16 vCPUs (AMD EPYC).", "r²SCAN single point with band energies, 6 runs (2 atoms): from 4 s (6×6×6 k-mesh, bands at 2 k-points) to 5 s (45 k-points, bands at 3 k-points) on 4 vCPUs, summing to 28 s.", "r²SCAN single point with band energies (90 atoms, 1 k-point, bands at 4 k-points): 26 s on 16 vCPUs (AMD EPYC).", "The learned potential PET-MAD, first guess at the structure, which DFT may not use (2 atoms): 15 s on 4 vCPUs (AMD EPYC).", "The learned potential PET-MAD, relaxations of the shaken end members, with the choice of their supercell (90 atoms): 3.7 min on 4 vCPUs (AMD EPYC).", "HSE06 single point with band energies, 4 runs (2 atoms, bands at 3 k-points): from 6 s to 12 s (both of those: 6×6×6 k-mesh) on 16 vCPUs (AMD EPYC), summing to 36 s.", "icet and the learned potential PET-MAD, search for a special quasirandom structure, and its relaxation to start DFT from (90 atoms): 2.3 min on 4 vCPUs (AMD EPYC).", "r²SCAN+SOC single point with band energies, 2 runs (2 atoms, 45 k-points, bands at 3 k-points): 5 to 7 s each on 4 vCPUs (AMD EPYC).", "r²SCAN+SOC single point with band energies (90 atoms, 1 k-point, bands at 2 k-points): 83 s on 16 vCPUs (AMD EPYC).", "HSE06 single point with unfolded bands (90 atoms, 1 k-point, bands at 2 k-points): 23 min on 16 vCPUs (AMD EPYC).", "Together these used 7.7 vCPU-hours.", "Its runs, timed or not, include those on its pure end members."]}}